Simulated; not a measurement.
{"formula": "Sr6MgCu", "space_group": "Amm2", "property": "magnetic ground state among collinear orders", "method": {"name": "r²SCAN", "program": "dft", "known_error": "On metals with no moment on V to Ni or in an f shell in our tests, it told rightly whether a magnet has a net moment or is an antiferromagnet in 4 of 7, gave moments to 7 of 18 that have no magnetic order, and made weak magnets' moments several times too large. Its competing phases and elements may have used any of our builds. Put on one zero, their energies agreed within 0.13 meV per atom in nine of ten, but about one magnetic run in fifty ended in another state."}, "notes": ["The moments are spins alone, and a site's is that within a sphere whose radius is about 0.4 of its atom's shortest bond.", "A label such as Sr1 counts that element's sites, in the structure's order.", "r²SCAN can give a metal moments that are too large, or that the real one lacks, and can choose the wrong order."], "caution": "Some of these results are doubtful; see the notes after them.", "structure": {"cell": {"a": 4.375, "b": 12.162, "c": 13.84}, "sites": [["Sr", "2a", 0, 0, 0], ["Sr", "2b", 0.5, 0, 0.2586], ["Sr", "4d", 0, 0.1668, 0.7221], ["Sr", "4e", 0.5, 0.222, 0.4778], ["Mg", "2a", 0, 0, 0.4934], ["Cu", "2b", 0.5, 0, 0.6061]], "relaxed_in": "r²SCAN", "starting_structure": "a calculated one from the Alexandria database"}, "values": {"magnetic_order": "ferromagnetic", "kind_of_order_is_decided_in_this_method": false, "net_moment_μB_per_formula_unit": 0.29, "magnetisation_T": 0.009, "site_moments_μB": {"Sr1": 0.07}, "spin_polarisation_at_fermi_level_percent": -3, "list_of_orders": [{"order": "parallel spins", "energy_meV_per_magnetic_atom": 0}, {"order": "no moments", "energy_meV_per_magnetic_atom": 51}]}, "ground_state": {"method": "r²SCAN", "program": "dft", "energy_above_hull_meV_per_atom": 82}, "notes_on_the_results": {"notes": ["By their coarse meshes of k-points, the list's energies can be several meV off.", "The polarisation is averaged over about 0.1 eV, and is negative since it favours the minority spin.", "The magnetic order is undecided, since no order with opposed spins was tried. The values are for parallel spins.", "This is the lowest state found from two collinear starts. The list's distances and energies, per magnetic atom, are from rougher runs with fewer k-points, on the structure relaxed from parallel spins. With the two compared states relaxed and with the full k-points, the best other state lies 56 meV per magnetic atom higher. Most of the moment lies outside the spheres of the atoms that count as magnetic, so these energies aren't couplings between those atoms' spins. The atoms that count as magnetic here are 1/6 of the Sr."]}}